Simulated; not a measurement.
{"formula": "AuBe5", "space_group": "F-43m", "property": "orbital make-up of the electronic states", "method": {"name": "r²SCAN, with Löwdin's projections of the states", "program": "our DFT code", "known_error": "In our tests on 61 crystals, our DFT code and VASP agreed within 0.05 eV on a centre and 1 point on a share nine times in ten, but another choice of orbitals often changes a share by 10 to 60% of itself, and typically moves a centre by 0.1 eV, or by 0.3 for an early metal's d and 0.7 for a metal's p."}, "notes": ["Our DFT code projects the states on free atoms' orbitals, made orthogonal by Löwdin's method, and our own script averages over energy, so counts and shares are approximate.", "A shell's centre is the mean energy of the middle 80% of its filled states, over all its element's atoms, and its marks are the means around their 10% and 90% points. Its count includes its share of the bonds, so a formally empty shell has one too.", "Energies are from the Fermi level, and states are counted down to −12 eV. A shell may have gaps between its marks, so its centre is a mean and needn't be a level. Weight in a distant band can pull a mark far out, and the centre too.", "Densities of states are of both spins, and are converged to about 5%, except beside narrow peaks and in dips. Those at the Fermi level are averaged over about 0.1 eV, so beside a steep edge they take in its tail.", "These states are calculated without spin–orbit coupling, which would split Au 5d."], "caution": "Some of these results are doubtful; see the notes after them.", "structure": {"cell": {"a": 6.099}, "sites": [["Au", "4a", 0, 0, 0], ["Be", "4c", 0.25, 0.25, 0.25], ["Be", "16e", 0.6247, 0.6247, 0.6247]], "relaxed_in": "r²SCAN", "starting_structure": "a measured one from the Crystallography Open Database"}, "values": {"filled_shells": {"Au 5d": {"electrons_per_atom": 9.3, "centre_eV": -7.05, "lower_mark_eV": -8.3, "upper_mark_eV": -4.6}}, "states_at_the_fermi_level_per_eV_per_atom": 0.15, "mean_states_per_eV_per_atom_in_ranges_from_the_fermi_level": {"−1.5 to 0 eV": 0.12, "−0.3 to 0 eV": 0.14, "0 to 0.3 eV": 0.16, "0 to 1.5 eV": 0.14}, "shares_at_the_fermi_level_percent": {"Au 5d": 15, "the rest": 85}, "states_at_the_fermi_level_per_eV_per_atom_of_its_element": {"Au 5d": 0.13}}, "ground_state": {"method": "r²SCAN", "program": "our DFT code", "energy_above_hull_meV_per_atom": 0, "magnetic_order": "none"}, "notes_on_the_results": {"notes": ["Within 1.5 eV of the Fermi level the density of states, per eV and atom and averaged over about 0.1 eV, is highest (0.17) at the upper end of that range. Within 1.5 eV of the Fermi level it is lowest (0.072) at +1.15 eV.", "The rest of the states lies in shells that aren't named, such as most elements' outer s, or in no orbital, as between the atoms. At the Fermi level it is so large that the named shells are a poor description. Most metals' empty p shells aren't projected on, so their neighbours' counts and shares take in part of that weight."]}, "run_times": {"this_property": ["Our DFT code, r²SCAN single point with density of states (6 atoms, 10×10×10 k-mesh, 19×19×19 k-mesh for the density of states): 11 s on 4 vCPUs (AMD EPYC)."]}}